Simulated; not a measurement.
{"formula": "MgZrTeO6", "space_group": "P-31c", "property": "spin–orbit splittings at the band edges", "method": {"name": "r²SCAN with spin–orbit coupling", "program": "dft", "known_error": "In our tests on 11 semiconductors with no atom heavier than tellurium, r²SCAN's split-off energies were typically 5% under the measured ones (in Carrier and Wei, arXiv:cond-mat/0403409), while its gaps are usually too narrow, and its spin splittings have had only one test against measurement (Sakano et al., arXiv:1205.3005)."}, "notes": ["The bands, and so the gap, were made self-consistent with spin–orbit coupling, with no atom moved.", "The crystal has an inversion, which with time reversal keeps every level twofold, so no band's spins are split.", "Coordinates of k are in the reciprocal axes of the conventional cell.", "The remaining notes are on the crystal's structure and ground state.", "The gap in r²SCAN is typically 20 to 30% too narrow, by our tests."], "values": {"r²SCAN_gap_without_the_coupling_eV": 3.63, "r²SCAN_gap_with_the_coupling_eV": 3.64, "valence_top_at": "near k = (0.67, −0.33, 0.33)", "conduction_bottom_at": "Γ", "valence_spin_splitting_meV": 0, "valence_spin_splitting_coefficient_α_eV_Å": 0, "conduction_spin_splitting_meV": 0, "conduction_spin_splitting_coefficient_α_eV_Å": 0}, "structure": {"cell": {"a": 5.279, "c": 8.945}, "sites": [["Mg", "2b", 0, 0, 0], ["Zr", "2c", "1/3", "2/3", 0.25], ["Te", "2d", "2/3", "1/3", 0.25], ["O", "12i", 0.0252, 0.3624, 0.6321]], "relaxed_in": "r²SCAN", "starting_structure": "a calculated one from the Alexandria database"}, "ground_state": {"method": "r²SCAN", "program": "dft", "energy_above_hull_meV_per_atom": 115, "magnetic_order": "none"}, "notes_on_the_results": {"notes": ["Without the coupling, neither edge is a threefold level that lies clear of the other bands, so no split-off energy is given."]}, "run_times": {"this_property": ["r²SCAN+SOC single point with band energies (18 atoms, 48 k-points, with a search for the band edges over many further k-points): 12 s on 16 vCPUs (AMD EPYC)."]}}